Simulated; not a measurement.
{"reaction": "[AsCl(OH)₂] + Cl⁻ + H⁺ ⇌ [AsCl₂(OH)] + H₂O", "what": "Exchange of hydroxide, oxide or water for Cl⁻, and a proton, to give As(III) with 2 × chloride, at a net charge of 0", "ligand": {"name": "chloride", "as_a_neutral_molecule": "HCl", "SMILES_without_its_movable_protons,_and_with_its_donors_numbered": "[Cl-:1]"}, "about": "An equilibrium in water at 25 °C and infinite dilution, of the sort that decides what wet etches, cleans and polishes dissolve and keep in solution. A complex here has one central atom, and is given in its lowest form found, with whatever number of bound waters that has. Ions and ligands are crossed to fill series, so many of these species would really precipitate, polymerise or react further, or form too slowly to be seen, and none of that is considered.", "series": ["Exchange of hydroxide, oxide or water for Cl⁻, and a proton, to give M(III) with 2 × chloride, at a net charge of 0", "Exchange of hydroxide, oxide or water for L, with a charge of −1, and a proton, to give As(III) with 2 × L, at a net charge of 0", "Exchange of hydroxide, oxide or water for Cl⁻, and a proton, to give As(III) with n × chloride, at a net charge of 0", "Exchange of hydroxide, oxide or water for Cl⁻, and a proton, to give As(III) with 2 × chloride, at a net charge of q"], "method": {"solvent": "There are two models of the water, both inside a continuum. The fuller one gives each solute 12 explicit outer waters, beyond any that are bound to its centre. The other has no outer waters. The continuum has no hydrogen bonds, and hydrates small or highly charged ions too weakly, so without outer waters a reaction that neutralises charge is often too favourable by many powers of ten.", "structures": "The learned potential OrbMol-v2, with a cheap continuum and corrections from DFT, searched the number of bound waters, the donors, the protons' places, the shape and the conformation. The lowest forms were then relaxed in B3LYP-D4 by PySCF, in C-PCM water with SMD's radii, with def2-SVP on H to F, def2-TZVP on heavier atoms (less the main groups' f functions), and diffuse functions on N, chalcogens and halogens. They were ranked by their free energy in ωB97M-V, the main method, less 8 kJ/mol for each bound water, which is our estimate of its gain from outer waters. The lowest was given outer waters, as were any close second and any likely form with one or two more bound waters, which may last only among outer ones. The lowest of those was then taken, by that method and the potential's vibrations, or by DFT's own where those were in doubt. It's used in every method. The model with no outer waters uses the form from which that cluster was begun, which needn't be its own lowest. Except under its clusters, a species is described below as it is with no outer waters.", "outer_waters": "The learned potential searched about 250 arrangements of the outer waters on that form, and B3LYP-D4 relaxed the whole of the likeliest cluster in which the solute keeps its protons and ligands. Its vibrations are from one-sided differences of DFT's forces, less the potential's estimate of their anharmonic error. A solute X has the chemical potential of X(H₂O)₁₂, less that of (H₂O)₁₂ at a twelfth of the liquid's concentration. One minimum so stands for the liquid's many arrangements. Bound waters may come off as it relaxes, which leaves more than 12 outer ones, and those further ones are subtracted at water's own chemical potential. The solute's conformation isn't searched again among the waters, so it may keep an inner hydrogen bond that they would really open. A free ligand, or an ion with only water's ligands, usually has the mean of two or three independent searches. Any CCSD(T) value with outer waters is ωB97M-V's, plus what CCSD(T) changes in the reaction without them, in which each proton is for this counted as H₃O⁺ less H₂O. There is none if a species has another form among the waters.", "free_energies": "All methods share the terms for nuclear motion: a rigid rotor with B3LYP-D4's unscaled harmonic vibrations, from differences of its forces, with Grimme's free-rotor entropy for modes under about 100 cm⁻¹. Small imaginary wavenumbers, which waters' nearly free turns often give, count as real. The terms include the spin's multiplicity and the symmetry number, which for a complex and its clusters is that of its donors on the nearest ideal polyhedron, halved if it's chiral and its ligand isn't. A linear complex has the whole molecule's, if that is larger. Other forms, conformers and orbital degeneracy aren't counted. Solutes are at 1 mol/L, and water is the pure liquid.", "energies": "Final energies are single points by PySCF, in the def2-TZVPD basis with density fitting, in SMD's continuum of water at 25 °C, with SMD18's radii for Br and I and at least 2 Å for each metal. Elements past Kr have def2's scalar-relativistic core potentials, and there is no other relativity, no spin–orbit coupling and no counterpoise correction. The second continuum is C-PCM, with 1.2 times the van der Waals radii (1.32 Å for H, and at least 2.4 Å for metals) and no surface tensions. The values in a vacuum are on the same structures. There most ions with two or more negative charges don't bind their last electrons, which only the basis holds in. CCSD(T) is a composite estimate of its basis limit in a vacuum, with ωB97M-V's solvation energy added: Hartree–Fock in quadruple zeta, MP2's correlation extrapolated from triple and quadruple zeta (both by PySCF), and Psi4's DLPNO-CCSD(T) less its local MP2 in triple zeta, with its normal cut-offs, but for a tight one on pairs and looser ones on triples. The bases are jun-cc-pV(n+d)Z for H, B to F and Al to Cl, cc-pwCVnZ for the d block, and aug-cc-pwCVnZ less its highest diffuse shell for the heavier p block, with core potentials from Cu on. The d block's outer cores and the heavier p block's d shells are correlated, and other cores are frozen. On 14 small reactions of ours, the local approximation was 0.014 eV (0.6% of their mean size) from canonical CCSD(T) on average, and at most 0.04 eV (3%), and bound every complex a little too weakly.", "water": "With outer waters, a water molecule's chemical potential is the step from (H₂O)₁₂ to (H₂O)₁₃, by the means of about 16 searches of each. Without them, it's that of one molecule in the continuum, at 55.34 mol/L.", "protons": "With outer waters, the proton's chemical potential is calculated, as the step from (H₂O)₁₂ to H⁺(H₂O)₁₂. Without them it isn't calculated: its hydration free energy is −1112.5 kJ/mol, which Tissandier and colleagues derived from measurements (as given by Kelly, Cramer and Truhlar, J. Phys. Chem. B 111, 408).", "properties": "Charges, spins and Wiberg's bond orders are of ωB97M-V's orbitals in SMD, in intrinsic atomic orbitals that are built on the free atoms' Hartree–Fock orbitals. The frontier levels are that calculation's too, where the lowest empty one is often a diffuse state, and the dipole is about the centre of mass.", "tests": "Of 464 species that were searched again with twice the starts, 13 came out over 14 kJ/mol lower with outer waters, which is 2.5 powers of ten in a constant, and 13 as much higher. The largest fall was 25 kJ/mol. Of 925 searches of outer waters on ions that had several, 1 ended over 25 kJ/mol above their middle one, or the lower of two. Such a stray is left out, but wouldn't be noticed in a complex with a ligand, which nearly always has only one. In 189 reactions with no outer waters, ωB97M-V/def2-QZVPPD was 2.9 kJ/mol from the main method on average (4.2% of their free energies' mean size). In 189 reactions with no outer waters, ωB97M-V by Psi4 was 0.9 kJ/mol from the main method on average (1.3% of their free energies' mean size).", "runs": "The runs below include those on rival forms, whose warnings needn't apply to the forms that are used."}, "results": [{"model": "with 12 outer waters", "equation": "[AsCl(OH)₂] + Cl⁻ + H⁺ ⇌ [AsCl₂(OH)] + H₂O", "known_error": "We found too few measured constants of this sort to check it. As a rough guide, this is the check of our binding constants. Against 553 binding constants that were measured, or follow from measured constants, ωB97M-V's values with 12 outer waters were 2.5 powers of ten off on average (50% of their mean size), with a mean error of +1.8.", "scatter": "Independent searches of one solute's outer waters scatter by about 6 kJ/mol, which here is a standard deviation of about 1.5 in the value.", "log₁₀ K of exchange": {"ωB97M-V": -6.2, "PBE0-D3(BJ)": -6.3, "r²SCAN-D4": -7.1, "CCSD(T)": -3.8}, "agreement": "The 4 methods agree in sign, and span 3.3, or 53% of ωB97M-V's value. They share the structures and the model of the water, whose errors aren't in that spread."}, {"model": "with no outer waters", "equation": "[AsCl(OH)₂] + Cl⁻ + H⁺ ⇌ [AsCl₂(OH)] + H₂O", "known_error": "We found too few measured constants of this sort to check it. As a rough guide, this is the check of our binding constants. Against 553 binding constants that were measured, or follow from measured constants, ωB97M-V's values with no outer waters were 9.3 powers of ten off on average (185% of their mean size), with a mean error of +9.3.", "log₁₀ K of exchange": {"ωB97M-V": 0.9, "PBE0-D3(BJ)": 4.8, "r²SCAN-D4": 3.7, "LC-ωPBE-D3(BJ)": 3.5, "CCSD(T)": 5.0}, "agreement": "The 5 methods agree in sign, and span 4.1. They share the structures and the model of the water, whose errors aren't in that spread.", "in_another_continuum": {"ωB97M-V in C-PCM": -3.4}}], "free_energy's_parts_kJ_per_mol": {"ωB97M-V energy in a vacuum": -1408.7, "ωB97M-V SMD solvation": 249.9, "the protons' cited hydration": 1112.5, "B3LYP-D4 nuclear motion, with spin and symmetry": 41.1, "total with no outer waters": -5.0, "ωB97M-V change to the model with outer waters": 40.7, "total with 12 outer waters": 35.6}, "species": [{"species": "[AsCl(OH)₂]", "spin": "singlet", "coordination_number": 3, "shape": "trigonal pyramidal", "bonds_to_the_centre": [{"donor": "Cl", "B3LYP-D4_lengths_Å": [2.306], "ωB97M-V_bond_orders": [0.76]}, {"donor": "OH", "B3LYP-D4_lengths_Å": [1.793, 1.795], "ωB97M-V_bond_orders": [0.85, 0.85]}], "ωB97M-V_charges_e": {"As": 1.27, "Cl": -0.44, "OH, on average": -0.42}, "most_positive_proton": {"on": "O", "ωB97M-V_charge_e": 0.408, "B3LYP-D4_bond_length_Å": 0.975}, "ωB97M-V_levels_eV": {"highest filled": -10.38, "lowest empty": 0.858}, "ωB97M-V_dipole_D": 3.03, "ωB97M-V_SMD_solvation_energy_kJ_per_mol": -65.9, "CCSD_T1_diagnostic": 0.0136, "B3LYP-D4_zero_point_energy_kJ_per_mol": 73.6, "symmetry_number": 1, "searched": {"relaxations by the learned potential": 264, "constitutions ranked by DFT": 10, "forms that DFT began to relax": 6}, "its_clusters_with_outer_waters": [{"hydrogen_bonds_given_to_the_outer_waters": 2, "hydrogen_bonds_taken_from_them": 4, "ωB97M-V_charge_on_them_e": 0.03, "B3LYP-D4_bonds_to_the_centre_Å": {"Cl": [2.322], "OH": [1.775, 1.791]}, "ωB97M-V_chemical_potential_less_that_with_no_outer_waters_kJ_per_mol": 8.7}]}, {"species": "Cl⁻", "spin": "singlet", "ωB97M-V_most_negative_donor's_charge_e": -1.0, "ωB97M-V_levels_eV": {"highest filled": -8.9, "lowest empty": 2.17}, "ωB97M-V_dipole_D": 0.0, "ωB97M-V_SMD_solvation_energy_kJ_per_mol": -269.7, "CCSD_T1_diagnostic": 0.0066, "B3LYP-D4_zero_point_energy_kJ_per_mol": 0.0, "symmetry_number": 1, "its_clusters_with_outer_waters": [{"hydrogen_bonds_given_to_the_outer_waters": 0, "hydrogen_bonds_taken_from_them": 4, "ωB97M-V_charge_on_them_e": -0.25, "ωB97M-V_chemical_potential_less_that_with_no_outer_waters_kJ_per_mol": -32.2}, {"hydrogen_bonds_given_to_the_outer_waters": 0, "hydrogen_bonds_taken_from_them": 4, "ωB97M-V_charge_on_them_e": -0.27, "ωB97M-V_chemical_potential_less_that_with_no_outer_waters_kJ_per_mol": -30.5}, {"hydrogen_bonds_given_to_the_outer_waters": 0, "hydrogen_bonds_taken_from_them": 4, "ωB97M-V_charge_on_them_e": -0.26, "ωB97M-V_chemical_potential_less_that_with_no_outer_waters_kJ_per_mol": -31.9}]}, {"species": "[AsCl₂(OH)]", "spin": "singlet", "coordination_number": 3, "shape": "trigonal pyramidal", "bonds_to_the_centre": [{"donor": "Cl", "B3LYP-D4_lengths_Å": [2.237, 2.271], "ωB97M-V_bond_orders": [0.88, 0.82]}, {"donor": "OH", "B3LYP-D4_lengths_Å": [1.794], "ωB97M-V_bond_orders": [0.86]}], "ωB97M-V_charges_e": {"As": 1.13, "Cl, on average": -0.37, "OH": -0.39}, "most_positive_proton": {"on": "O", "ωB97M-V_charge_e": 0.424, "B3LYP-D4_bond_length_Å": 0.976}, "ωB97M-V_levels_eV": {"highest filled": -10.24, "lowest empty": 0.445}, "ωB97M-V_dipole_D": 5.62, "ωB97M-V_SMD_solvation_energy_kJ_per_mol": -54.9, "CCSD_T1_diagnostic": 0.0137, "B3LYP-D4_zero_point_energy_kJ_per_mol": 40.7, "symmetry_number": 1, "searched": {"relaxations by the learned potential": 264, "constitutions ranked by DFT": 8, "forms that DFT began to relax": 7}, "B3LYP-D4_harmonic_wavenumbers_cm⁻¹": "132 194 226 243 313 347 627 999 3715", "B3LYP-D4_atoms_Å": "As 0.000 0.000 0.000; Cl 0.684 0.613 -2.076; Cl 0.018 2.051 0.892; O -1.768 0.049 -0.296; H -2.081 -0.838 -0.557", "forms_compared_with_outer_waters": {"about": "Each is from its own search, and as DFT left it. Their free energies are by ωB97M-V and the learned potential's vibrations, and are unsure by about 10 kJ/mol. ", "forms": [{"form": "[AsCl₂(OH)]", "spin": "singlet", "shape": "trigonal pyramidal", "donors": {"Cl": 2, "OH": 1}, "free_energy_kJ_per_mol": 0}, {"form": "[AsCl₂(OH)(H₂O)]", "spin": "singlet", "shape": "seesaw", "donors": {"Cl": 2, "OH": 1, "H₂O": 1}, "free_energy_kJ_per_mol": 7}]}, "its_clusters_with_outer_waters": [{"hydrogen_bonds_given_to_the_outer_waters": 1, "hydrogen_bonds_taken_from_them": 2, "ωB97M-V_charge_on_them_e": 0.02, "B3LYP-D4_bonds_to_the_centre_Å": {"Cl": [2.248, 2.276], "OH": [1.774]}, "ωB97M-V_chemical_potential_less_that_with_no_outer_waters_kJ_per_mol": 15.8}], "the_first_cluster's_B3LYP-D4_atoms_Å": "As 0.000 0.000 0.000; Cl 0.794 0.785 -1.951; Cl -0.296 2.015 1.016; O -1.645 -0.210 -0.631; H -2.321 -0.537 0.078; O -3.239 1.803 -1.694; H -3.020 1.934 -2.649; H -2.607 1.127 -1.364; O -3.482 -0.957 0.980; H -3.208 -1.320 1.860; H -4.001 -0.136 1.195; O -5.150 0.479 -4.751; H -5.377 0.372 -3.794; H -4.963 -0.418 -5.066; O -4.671 -2.127 -1.271; H -3.897 -2.122 -1.878; H -4.295 -1.841 -0.410; O -2.874 1.992 -4.403; H -2.097 1.486 -4.684; H -3.650 1.417 -4.622; O -7.158 1.070 0.109; H -7.740 0.324 0.316; H -6.662 0.794 -0.704; O -5.577 0.362 -2.020; H -5.312 -0.558 -1.768; H -4.766 0.901 -1.843; O -3.790 3.447 0.393; H -2.965 3.783 0.773; H -3.519 2.953 -0.420; O -4.323 0.553 4.231; H -5.142 0.382 4.721; H -4.613 0.853 3.335; O -4.889 1.262 1.648; H -4.470 2.077 1.274; H -5.761 1.188 1.187; O -2.833 -1.648 3.545; H -3.249 -2.459 3.873; H -3.389 -0.909 3.899; O -2.403 -1.720 -2.867; H -1.807 -2.472 -2.997; H -1.997 -1.199 -2.141"}], "run_times": ["a search by a learned potential (OrbMol-v2, with a cheap continuum), with single points by B3LYP-D4 in C-PCM water in PySCF, 3 runs (3 to 9 atoms): 18 to 61 s each on 8 vCPUs (AMD EPYC).", "relaxation of the likeliest forms by B3LYP-D4 in C-PCM water, in PySCF, 5 runs (3 to 9 atoms): 17 to 147 s each on 4 vCPUs (AMD EPYC).", "a search by a learned potential (OrbMol-v2, with a cheap continuum), with single points and forces by B3LYP-D4 in C-PCM water in PySCF, 2 runs (11 to 12 atoms): 90 to 91 s each on 8 vCPUs (Intel Xeon).", "vibrations by B3LYP-D4 in C-PCM water, in PySCF, 3 runs (3 to 6 atoms): 5 to 51 s each on 4 vCPUs (AMD EPYC).", "def2-TZVPD single points in PySCF, in four functionals in SMD water, and in ωB97M-V also in C-PCM and a vacuum, 6 runs (1 to 6 atoms): 9 to 65 s each on 4 vCPUs (AMD EPYC).", "a search for forms with more bound waters by a learned potential (OrbMol-v2, with a cheap continuum), with single points by B3LYP-D4 in C-PCM water in PySCF, 2 runs (8 to 9 atoms): 20 to 27 s each on 8 vCPUs (AMD EPYC, Intel Xeon).", "a search of outer waters by a learned potential (OrbMol-v2, with a cheap continuum), 6 runs (37 to 44 atoms): 419 to 713 s each on 32 vCPUs (AMD EPYC).", "relaxation with outer waters by B3LYP-D4 in C-PCM water, in PySCF, 6 runs (37 to 44 atoms): 310 to 744 s each on 16 vCPUs (AMD EPYC, Intel Xeon).", "vibrations with outer waters by B3LYP-D4 in C-PCM water, in PySCF, 5 runs (37 to 42 atoms): 642 to 1,822 s each on 32 vCPUs (AMD EPYC, Intel Xeon).", "def2-TZVPD single points in PySCF, in three functionals in SMD water, 3 runs (41 to 44 atoms): 506 to 555 s each on 16 vCPUs (AMD EPYC, Intel Xeon).", "single point by B3LYP-D4 in C-PCM water, in PySCF (1 atoms): 11 s on 4 vCPUs (AMD EPYC).", "def2-TZVPD single points in PySCF, in three functionals in SMD water, 3 runs (37 atoms): 535 to 639 s each on 8 vCPUs (AMD EPYC, Intel Xeon)."]}